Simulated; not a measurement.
{"formula": "Au8Zn", "space_group": "Immm", "property": "orbital make-up of the electronic states", "method": {"name": "r²SCAN, with Löwdin's projections of the states", "program": "our DFT code", "known_error": "In our tests on 61 crystals, our DFT code and VASP agreed within 0.05 eV on a centre and 1 point on a share nine times in ten, but another choice of orbitals often changes a share by 10 to 60% of itself, and typically moves a centre by 0.1 eV, or by 0.3 for an early metal's d and 0.7 for a metal's p."}, "notes": ["Our DFT code projects the states on free atoms' orbitals, made orthogonal by Löwdin's method, and our own script averages over energy, so counts and shares are approximate.", "A shell's centre is the mean energy of the middle 80% of its filled states, over all its element's atoms, and its marks are the means around their 10% and 90% points. Its count includes its share of the bonds, so a formally empty shell has one too.", "In our tests against measurement (in arXiv:1505.05245 and arXiv:2007.11150), r²SCAN put the d states of Zn and Cd 1.6 to 3.2 eV too high.", "Energies are from the Fermi level, and states are counted down to −12 eV, or −17 for Zn 3d. A shell may have gaps between its marks, so its centre is a mean and needn't be a level. Weight in a distant band can pull a mark far out, and the centre too.", "Densities of states are of both spins, and are converged to about 5%, except beside narrow peaks and in dips. Those at the Fermi level are averaged over about 0.1 eV, so beside a steep edge they take in its tail.", "These states are calculated without spin–orbit coupling, which would split Au 5d."], "caution": "Some of these results are doubtful; see the notes after them.", "values": {"filled_shells": {"Au 5d": {"electrons_per_atom": 9.8, "centre_eV": -4.49, "lower_mark_eV": -6.5, "upper_mark_eV": -2.5}, "Zn 3d": {"electrons_per_atom": 10.0, "centre_eV": -7.8, "lower_mark_eV": -8.0, "upper_mark_eV": -6.8}}, "states_at_the_fermi_level_per_eV_per_atom": 0.29, "mean_states_per_eV_per_atom_in_ranges_from_the_fermi_level": {"−1.5 to 0 eV": 0.27, "−0.3 to 0 eV": 0.3, "0 to 0.3 eV": 0.29, "0 to 1.5 eV": 0.27}, "shares_at_the_fermi_level_percent": {"Au 5d": 28, "the rest": 72}, "states_at_the_fermi_level_per_eV_per_atom_of_its_element": {"Au 5d": 0.093, "Zn 3d": 0.004}}, "structure": {"cell": {"a": 4.077, "b": 8.688, "c": 8.721}, "sites": [["Au", "4g", 0, 0.3296, 0], ["Au", "4i", 0, 0, 0.3296], ["Au", "8l", 0, 0.3376, 0.3378], ["Zn", "2a", 0, 0, 0]], "relaxed_in": "r²SCAN", "starting_structure": "a calculated one from the Alexandria database"}, "ground_state": {"method": "r²SCAN", "program": "our DFT code", "energy_above_hull_meV_per_atom": 7, "magnetic_order": "none"}, "notes_on_the_results": {"notes": ["Within 1.5 eV of the Fermi level the density of states, per eV and atom and averaged over about 0.1 eV, is highest (0.33) at −1.35 eV. Within 1.5 eV of the Fermi level it is lowest (0.19) at −0.65 eV.", "The rest of the states lies in shells that aren't named, such as most elements' outer s, or in no orbital, as between the atoms. At the Fermi level it is so large that the named shells are a poor description. Most metals' empty p shells aren't projected on, so their neighbours' counts and shares take in part of that weight.", "The remaining notes are on the crystal's structure and ground state.", "The crystal's structure is within 0.1 Å of space group I4/mmm.", "The crystal's relaxation began in space group C2/m with 9 atoms in the primitive cell, and ended within 0.03 Å of the higher symmetry of space group Immm."]}, "run_times": {"this_property": ["Our DFT code, r²SCAN single point with density of states (9 atoms, 360 k-points, 2,178-point k-mesh for the density of states): 31 s on 16 vCPUs (AMD EPYC)."]}}